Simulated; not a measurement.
{"formula": "AgAl2OCl5", "space_group": "Pbca", "property": "spin–orbit splittings at the band edges", "method": {"name": "r²SCAN with spin–orbit coupling", "program": "dft", "known_error": "In our tests on 11 semiconductors with no atom heavier than tellurium, r²SCAN's split-off energies were typically 5% under the measured ones (in Carrier and Wei, arXiv:cond-mat/0403409), while its gaps are usually too narrow, and its spin splittings have had only one test against measurement (Sakano et al., arXiv:1205.3005)."}, "notes": ["The bands, and so the gap, were made self-consistent with spin–orbit coupling, with no atom moved.", "The crystal has an inversion, which with time reversal keeps every level twofold, so no band's spins are split.", "The remaining notes are on the crystal's structure and ground state.", "r²SCAN puts Cu's and Ag's filled d levels too high, so such a compound's gap is typically 1 to 2 eV too narrow, and can close."], "structure": {"cell": {"a": 11.295, "b": 12.349, "c": 13.056}, "sites": [["Ag", "8c", 0.0203, 0.154, 0.1938], ["Al", "8c", 0.0156, 0.6056, 0.0011], ["Al", "8c", 0.2085, 0.0401, 0.6368], ["O", "8c", 0.0882, 0.0111, 0.5544], ["Cl", "8c", 0.0568, 0.2116, 0.3869], ["Cl", "8c", 0.1178, 0.6883, 0.8893], ["Cl", "8c", 0.1295, 0.0181, 0.0711], ["Cl", "8c", 0.1781, 0.5327, 0.2834], ["Cl", "8c", 0.2164, 0.2131, 0.6454]], "relaxed_in": "r²SCAN", "starting_structure": "a measured one from the Crystallography Open Database"}, "values": {"r²SCAN_gap_without_the_coupling_eV": 3.98, "r²SCAN_gap_with_the_coupling_eV": 3.95, "valence_top_at": "Γ", "conduction_bottom_at": "Γ", "valence_spin_splitting_meV": 0, "valence_spin_splitting_coefficient_α_eV_Å": 0, "conduction_spin_splitting_meV": 0, "conduction_spin_splitting_coefficient_α_eV_Å": 0}, "ground_state": {"method": "r²SCAN", "program": "dft", "energy_above_hull_meV_per_atom": 4, "magnetic_order": "none"}, "notes_on_the_results": {"notes": ["Without the coupling, neither edge is a threefold level that lies clear of the other bands, so no split-off energy is given."]}, "run_times": {"this_property": ["r²SCAN+SOC single point with band energies (72 atoms, 8 k-points, with a search for the band edges over many further k-points): 9.7 min on 16 vCPUs (Intel Xeon)."]}}